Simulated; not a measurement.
{"series": "Nb through openings in monolayer 1T-ZrS₂", "what_changes": "the opening", "about": "These values are gathered from the members' own records, and the series may have further members that aren't given here. A pair of members is compared in the methods that have both. The methods disagree on it if two put it in opposite orders, each by more than any stated margin, and it's otherwise too close to tell if one is within that margin. Signs are counted likewise. A percentage is null where the mean size is within the margin. Agreement between methods doesn't show that they're right.", "quantities": [{"quantity": "the barrier for one neutral atom to pass through, from where it lands on the upper face (0 where it falls into the opening; a low one can hide a deep trap, as it leaves out the energy to get away), in eV", "methods_and_checks": ["Plane-wave PAW DFT in our DFT code, on a neutral, free-standing sheet. r²SCAN+rVV10 (in TaS₂ and NbS₂, rev-vdW-DF2) relaxed the minima and paths, which the learned potential PET-MAD-S 1.6 proposed, and the other functionals are single points at its structures. The barriers are unchecked, as we found no measured one for a metal's passage through a known opening. Against related measurements, mostly on supported sheets or bulk crystals, r²SCAN+rVV10 missed two of our marks. Taking a top under the free atom's energy plus 0.3 eV as passable, it gave 4 of 5 reported outcomes (3 of them inferred with DFT's help), but not the only one that was blocked, Au at bilayer silica. For K on graphene it gave a binding 46% (0.46 eV) stronger, and a height just over 7% lower, than those on graphite, against marks of 25% and 7%. It met our marks on 6 bond lengths in graphene's holes (1.2% off on average; 4 are EXAFS fits of N-doped carbon powders) and on adatoms' sites and magnetism (5 of 6 right, but not Co's site). The search can miss a lower path or minimum. A second one, with other random starts and twice the effort, moved 5 of 58 random cases' barriers by over 0.1 eV: one down by 0.4 eV (53%), and four up by 8 to 14%. Another learned potential led DFT to a barrier over 0.1 eV lower in 2 of 27 (by 4 to 5%), and to such a deeper minimum in 1 of 28 (by 7% of its binding). Cells about twice as large moved 10 barriers by 0.05 eV on average (1.5% of their mean, but 45% of the smallest), and their binding energies by up to 7%, though the cases that depend most on the k-mesh weren't among them. In 4 cases VASP, on the same structures, differed by up to 0.02 eV in the barrier (at most 8%) and up to 0.13 eV in the binding energy (29% of that one)."], "members": [{"member": "no defect", "note": "The finer k-mesh moved r²SCAN+rVV10's binding energy from 5.40 to 5.00 eV, so it probably depends on the cell's size too.", "r²SCAN+rVV10": 2.5, "HSE06+rVV10": 2.57, "rev-vdW-DF2": 2.18, "RPBE": 2.15}, {"member": "one S vacancy in the upper face", "r²SCAN+rVV10": 1.52, "HSE06+rVV10": 1.47, "rev-vdW-DF2": 1.17, "RPBE": 1.13}]}, {"quantity": "the atom's binding energy in the deepest minimum that was found at the opening with the sheet's atoms in their places, from the free atom (positive where it binds), in eV", "methods_and_checks": ["Plane-wave PAW DFT in our DFT code, on a neutral, free-standing sheet. r²SCAN+rVV10 (in TaS₂ and NbS₂, rev-vdW-DF2) relaxed the minima and paths, which the learned potential PET-MAD-S 1.6 proposed, and the other functionals are single points at its structures. The barriers are unchecked, as we found no measured one for a metal's passage through a known opening. Against related measurements, mostly on supported sheets or bulk crystals, r²SCAN+rVV10 missed two of our marks. Taking a top under the free atom's energy plus 0.3 eV as passable, it gave 4 of 5 reported outcomes (3 of them inferred with DFT's help), but not the only one that was blocked, Au at bilayer silica. For K on graphene it gave a binding 46% (0.46 eV) stronger, and a height just over 7% lower, than those on graphite, against marks of 25% and 7%. It met our marks on 6 bond lengths in graphene's holes (1.2% off on average; 4 are EXAFS fits of N-doped carbon powders) and on adatoms' sites and magnetism (5 of 6 right, but not Co's site). The search can miss a lower path or minimum. A second one, with other random starts and twice the effort, moved 5 of 58 random cases' barriers by over 0.1 eV: one down by 0.4 eV (53%), and four up by 8 to 14%. Another learned potential led DFT to a barrier over 0.1 eV lower in 2 of 27 (by 4 to 5%), and to such a deeper minimum in 1 of 28 (by 7% of its binding). Cells about twice as large moved 10 barriers by 0.05 eV on average (1.5% of their mean, but 45% of the smallest), and their binding energies by up to 7%, though the cases that depend most on the k-mesh weren't among them. In 4 cases VASP, on the same structures, differed by up to 0.02 eV in the barrier (at most 8%) and up to 0.13 eV in the binding energy (29% of that one)."], "members": [{"member": "no defect", "note": "The finer k-mesh moved r²SCAN+rVV10's binding energy from 5.40 to 5.00 eV, so it probably depends on the cell's size too.", "r²SCAN+rVV10": 5.0, "HSE06+rVV10": 5.02, "rev-vdW-DF2": 5.78, "RPBE": 4.92}, {"member": "one S vacancy in the upper face", "r²SCAN+rVV10": 5.41, "HSE06+rVV10": 5.58, "rev-vdW-DF2": 5.99, "RPBE": 5.09}]}]}